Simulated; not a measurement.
{"formula": "CaIr4Sn6", "space_group": "I-42m", "property": "electric field gradients and quadrupole couplings", "method": {"name": "r²SCAN", "program": "dft", "known_error": "These runs use's own PAW data, which differ from the ground state's."}, "notes": ["The gradients are for atoms at rest. Vzz is the tensor's principal value of largest size. A coupling is the size of eQVzz/h, for the isotope's tabulated quadrupole moment Q (Stone, IAEA, INDC(NDS)-0833, 2021). A site's number counts its element's sites in the structure's order.", "Spin–orbit coupling is left out, which can move the gradients at and beside Ir and Sn. In our tests it moved some heavy elements' by next to nothing, and Bi's in Bi₂Se₃ by over half."], "caution": "Some of these results are doubtful; see the notes after them.", "structure": {"cell": {"a": 6.988, "c": 9.683}, "sites": [["Ca", "2a", 0, 0, 0], ["Ir", "8i", 0.1826, 0.1826, 0.4211], ["Sn", "4c", 0, 0.5, 0], ["Sn", "8i", 0.1659, 0.1659, 0.7027]], "relaxed_in": "r²SCAN", "starting_structure": "a calculated one, made by putting other elements into a structure from the Materials Project or the Crystallography Open Database and relaxing it with the learned potential PET-OMat"}, "values": {"sites": {"Ca": {"Vzz_1e21_V_per_m2": 4.05, "asymmetry": 0.0, "isotope": "43Ca", "quadrupole_coupling_size_MHz": 3.99, "highest_NQR_line_MHz": 0.856}, "Ir": {"Vzz_1e21_V_per_m2": 6.37, "asymmetry": 0.83, "Vzz_axis": "at right angles to c", "isotope": "191Ir", "quadrupole_coupling_size_MHz": 126, "highest_NQR_line_MHz": 69.7}, "Sn1": {"Vzz_1e21_V_per_m2": 31.6, "asymmetry": 0.3}, "Sn2": {"Vzz_1e21_V_per_m2": -25.9, "asymmetry": 0.03}}}, "ground_state": {"method": "r²SCAN", "program": "dft", "energy_above_hull_meV_per_atom": 0, "magnetic_order": "none"}, "notes_on_the_results": {"notes": ["By Löwdin's projections in the DFT code, Ir's d orbitals hold 8.23 electrons, and dxy + dx²−y² − (dxz + dyz)/2 − dz² is +0.10, with z along the axis of Vzz. These counts move charge from anions to cations, so they compare only between sites with like neighbours, and to about 0.03 electron. A positive imbalance makes Vzz more positive, but uneven p orbitals, which aren't counted, often outweigh it.", "The gradient at Ir is less sure than the known error says.", "At Ca, Sn1 and Sn2, a coarser mesh of k-points may change the gradient by up to a quarter, or by 0.04 × 10²¹ V/m² where it is small.", "Where the asymmetry is near 1, Vzz's sign and axis say little."]}, "run_times": {"this_property": ["r²SCAN single point with electric field gradients (11 atoms, 9×9×9 k-mesh): 2.2 min on 4 vCPUs (Intel Xeon).", "r²SCAN single point with electric field gradients on a coarser k-mesh as a check (11 atoms, 7×7×7 k-mesh): 31 s on 4 vCPUs (Intel Xeon).", "r²SCAN single point (11 atoms, 7×7×7 k-mesh): 43 s on 4 vCPUs (AMD EPYC).", "Together these used 14 vCPU-minutes."]}}